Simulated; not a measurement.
{"formula": "W3Mo", "space_group": "P2/m", "property": "phonon-limited electrical resistivity", "method": {"name": "Harmonic phonons and their coupling to the electrons by linear response in PBEsol, with spin–orbit coupling, and then the Boltzmann equation, whose result our own script scales to the converged plasma energy", "program": "dft", "known_error": "In our tests on 16 heavy metals it gave 0.6 to 1.3 times the measured resistivities, and typically 0.85 times."}, "notes": ["W and Mo are ordered here on sites with like surroundings, over which a real sample may mix them at random. The resistivity is the ordered model's. Scattering by disorder is left out, and can far outweigh the phonons', so the disordered alloy's may be many times higher.", "The mesh of phonons stands for a supercell 11 Å wide. The electrons' smearing of 0.4 eV, with which the phonons were calculated, can hide a weak charge-density wave. For the sums over the Fermi surface, the phonons and their coupling were interpolated onto a much denser mesh.", "The resistivity that is given without an axis is the inverse of the conductivity's mean over directions, the mean free path is a mean too, and the plasma energy a root mean square.", "The mean free path isn't scaled to the converged plasma energy, and its convergence with the mesh for the Fermi surface wasn't checked. With an eighth of the points on the mesh for the Fermi surface, the resistivity comes out within 1%, and the wire's differs by under 1%. The full mesh's density of states is within 3% of the converged one. The phonons' own mesh wasn't refined. At q = (0, 0, 0.5), q = (0, 0.5, 0.5), q = (0.5, 0, −0.5) and q = (0.5, 0.5, −0.5) in the reciprocal axes of the cell that is given, where a distortion would double the primitive cell, the phonons are merely interpolated, so an instability there could be missed.", "In our tests on 19 superconductors, which were without spin–orbit coupling, λ in PBEsol missed the value inferred from experiment by a factor of 1.4 on average.", "It's in PBEsol since we don't run r²SCAN's linear response with spin–orbit coupling."], "caution": "Some of these results are doubtful; see the notes after them.", "structure": {"cell": {"a": 2.741, "b": 4.474, "c": 5.249, "beta": 100.05}, "sites": [["W", "1a", 0, 0, 0], ["W", "2n", 0.2518, 0.5, 0.7501], ["Mo", "1g", 0.5, 0, 0.5]], "relaxed_in": "r²SCAN", "starting_structure": "a calculated one from the Alexandria database"}, "values": {"resistivity_300K_microohm_cm": 5.8, "principal_resistivity_300K_microohm_cm": [5.5, 5.8, 6.0], "directions_of_principal_resistivity": ["at 38° to a", "at 48° to c", "along b"], "resistivity_rise_300K_percent_per_K": 0.37, "resistivity_77K_microohm_cm": 0.72, "resistivity_of_8nm_wire_along_best_of_three_axes_300K_microohm_cm": 12, "current_weighted_mean_free_path_300K_nm": 16, "drude_lifetime_300K_fs": 16, "electronic_thermal_conductivity_by_wiedemann_franz_300K_W_per_m_K": 130, "plasma_energy_eV": 7.2, "principal_plasma_energy_eV": [7.1, 7.2, 7.4], "directions_of_principal_plasma_energy": ["along b", "at 41° to c", "at 31° to a"], "root_mean_square_fermi_speed_1e6_m_per_s": 0.84, "states_of_both_spins_at_fermi_level_per_eV_per_atom": 0.44, "electron_phonon_coupling_lambda": 0.29, "transport_electron_phonon_coupling": 0.28, "phonon_energy_below_which_half_of_the_transport_coupling_lies_meV": 21, "phonon_energy_below_which_half_of_the_resistivity_at_77K_lies_meV": 20}, "ground_state": {"method": "r²SCAN", "program": "dft", "energy_above_hull_meV_per_atom": 5, "magnetic_order": "none"}, "notes_on_the_results": {"notes": ["The values aren't for the structure given, but for the one to which it relaxes again in PBEsol without spin–orbit coupling, where its volume is 1.5% smaller.", "In μΩ cm, the resistivity is 1207 times the transport coupling, λ_tr, over the square of the plasma energy in eV, times 0.94 for how fully 300 K excites the phonons, and times 0.96 for the rest: the current favours the states that scatter least, and the bands change within kT of the Fermi level. The rise with temperature and the value at 77 K are by Ziman's formula, which at 77 K lay 10 to 80% above the full Boltzmann equation in our tests.", "The wire is a square one along a, the best of three directions at right angles, whose walls scatter every electron diffusely. Wires in other directions may differ: in our two tests on cubic metals, they gave up to 7% more in NiAl, and about twice as much in ReO₃."]}, "run_times": {"this_property": ["PBEsol single point (4 atoms, 160 k-points): 2 s on 4 vCPUs (AMD EPYC).", "PBEsol relaxation (4 atoms, 588 k-points, 6 steps): 11 s on 4 vCPUs (AMD EPYC).", "PBEsol relaxation (4 atoms, 3,420 k-points, 6 steps): 16 s on 16 vCPUs (AMD EPYC).", "PBEsol+SOC DFPT electron–phonon coupling with its ground state, Boltzmann resistivity and Eliashberg equations (4 atoms, 648 k-points, 24-point q-mesh, 12,288-point fine k- and q-mesh): 87 min on 60 vCPUs (Intel Xeon).", "Together these used 87 vCPU-hours."]}}